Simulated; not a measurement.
{"fragment": "Mo(HCl)(NH)Cl", "formula": "MoH2NCl2", "face": "β-Mo₂N(001)", "about": "Part of a network of reactions for the thermal atomic layer deposition of Mo2N on itself. The slab was cut from the crystal at rev-vdW-DF2's lattice (a = 4.244, c = 7.987 Å), and is 10.3 Å thick, with its lowest 67% of atoms held and Mo and N outermost. In rev-vdW-DF2 it had the lowest surface energy of 12 endings with the film's own formula, of 8 low-index faces that aren't polar, each in its smallest cell. In rev-vdW-DF2's tests of this slab with Cl, CO and an adatom, a finer k-mesh than the energies' moved an energy of adsorption by up to 0.03 eV (1.3%), a wider cell (where the site was the same) by 0.01 eV (0.4%), and more held layers by 0.01 eV (0.6%), where the percentages are of those energies' mean size. In rev-vdW-DF2 3.5% of the bulk crystal's phonon modes are imaginary, down to 125i cm⁻¹, so it may distort, though this slab didn't. By that functional's static energies this ending would take up more N wherever the film is stable, so a lone fragment here binds to a face that would probably be partly covered. Vibrations are taken on a rigid slab, so by the reduced mass the stretch of a bond to one of its N, other than H's, can be a quarter or more too low. The film is taken to be this form of the crystal, though it may grow in another, or be amorphous.", "method": "Plane-wave PAW DFT. rev-vdW-DF2 made the structures and vibrations, from starts that learned potentials proposed, and r²SCAN+rVV10, optB88-vdW and RPBE are single points on those structures. optB88-vdW is close kin to rev-vdW-DF2, so their agreement shows little, and RPBE has no dispersion, so it binds large fragments too weakly. A star marks what is adsorbed. Each fragment is alone in its cell on a clean face, where a film that grows is crowded and rough. Energies are electronic, with no zero-point energy unless they say so. The slab is Mo72N36, with its lowest 72 atoms held, in a cell of 1.08 nm² by 27.5 Å, with a dipole correction. Its k-mesh is 2×2 shifted for structures and 3×3 shifted for energies, which are extrapolated from a Gaussian smearing of 0.2 eV. Each energy had a search for lower electronic states. rev-vdW-DF2's also tested for a magnet, and the other methods have spin only where it found one. Free molecules and solids were relaxed in rev-vdW-DF2 too, in cells and meshes of their own, and each method has one cutoff for them and the slab. Atoms count as bonded within 1.22 times the sum of their covalent radii plus 0.1 Å, and hollows of different stacking aren't told apart. Wavenumbers are with the slab held still, so by the reduced mass the stretch of a bond to one of its atoms is too low, by up to about half where that atom is much the lighter.", "search": "The learned potential PET-MAD relaxed 112 starts, which were made by docking it at random sites. It then tried 64 changes to the lowest. Another learned potential relaxed 144 more starts. DFT relaxed 5 of the proposed structures.", "known_errors": ["Against 9 binding energies of H, O and small molecules on Ru, Rh and Ir, derived from measurements, the mean absolute error was 0.33 eV (29% of the mean size) in rev-vdW-DF2, 0.49 (43%) in r²SCAN+rVV10, 0.33 (29%) in optB88-vdW and 0.29 (25%) in RPBE. In rev-vdW-DF2, all of them were too strong. RPBE's error is mostly that of NH₃ and two alkanes, which it binds too weakly or not at all. In rev-vdW-DF2, 7 differences between them of over 0.2 eV (0.61 on average) were 25% off, and 100% had the right sign. So rev-vdW-DF2 missed our pass mark (0.2 eV and 25%, with differences under 50% off and 85% right in sign). Trends between faces are barely tested. No measured case had a halogen, a precursor or a large ligand, or was on Mo or a compound.", "In all 26 whole reactions that were checked against tabulated enthalpies (of metal halides, carbonyls and RuO₄), all four methods put the way from the gaseous precursor to the film too far uphill, by a mean 1.6 to 1.9 eV a molecule (47% to 57% of the mean size). Their spread doesn't show this error, and how it's shared among the steps is unknown.", "A random 75 early fragments were searched again, about three times as hard and from another seed. In rev-vdW-DF2 that found a state over 0.1 eV lower (3% of a mean formation energy) in 6 of them, by at most 0.8 eV. The larger ones among them had had about 50 to 65 starts on PET-MAD, where later ones have 112."], "first_starts_that_became_something_else_on_PET-MAD": {"Mo(NH)Cl2* + H*": 61, "Mo(NH)Cl* + Cl* + H*": 17, "Mo(NH)Cl* + HCl*": 8, "MoH(NH)Cl2*": 6, "others": 9}, "formation_energy_eV": {"reaction": "Mo(solid) + 2 HCl(g) + NH3(g) → Mo(HCl)(NH)Cl* + 1.5 H2(g)", "rev-vdW-DF2": -2.11, "r²SCAN+rVV10": -2.29, "optB88-vdW": -2.28, "RPBE": -0.85, "range": "1.44 eV, 76% of their mean size (0.18 eV without RPBE)", "signs": "agree"}, "in_rev-vdW-DF2": {"bonded": "Mo to 4 Mo; Cl to 1 Mo; N to 1 Mo", "bonds_to_the_slab_Å": {"Mo1–Mo(s)": [2.67, 2.69, 2.78, 2.9], "Cl4–Mo(s)": [2.51], "N5–Mo(s)": [2.03]}, "own_bonds_Å": {"Mo1–Cl2": 2.71, "Cl2–H3": 1.3, "Mo1–Cl4": 2.42, "Mo1–N5": 1.88, "N5–H6": 1.02}, "bader_charge_e": -0.6, "bader_charges_e": {"Mo1": 0.76, "Cl2": -0.27, "H3": 0.31, "Cl4": -0.61, "N5": -1.15, "H6": 0.37}, "work_function_eV": {"clean": 4.15, "with_it": 3.46}, "d_band_centre_of_the_bonded_atoms_when_clean_eV": -0.3, "largest_move_of_a_slab_atom_Å": 0.16, "wavenumbers_cm-1": "17 70 100 106 120 131 150 200 209 232 282 371 436 496 701 740 2755 3410", "poses_and_their_eV_above_it_on_the_structures_mesh": [["Mo to 4 Mo; Cl to 1 Mo; N to 1 Mo", 0.0], ["Mo to 4 Mo; Cl to 1 Mo; N to 1 Mo", 0.15]], "structure_Å": "Mo1 0.00 0.00 1.60; Cl2 -0.12 -0.21 4.29; H3 0.78 0.69 4.55; Cl4 1.65 1.66 2.22; N5 -1.33 -1.32 1.75; H6 -1.85 -1.83 2.46; Mo(s) -1.47 -1.45 -0.27; Mo(s) 1.56 1.56 -0.29; Mo(s) -1.36 1.46 -0.20; Mo(s) 1.43 -1.36 -0.20"}, "doubts": ["Some of these results are doubtful; see the notes after them."], "notes_on_the_results": {"doubts": ["In DFT 3 of its 5 starts didn't stay whole, and the lowest of those became MoH(NH)Cl2*, so this minimum may be a high and short-lived one, whose energy is no guide to how strongly the face binds it."]}, "run_times": ["a search for a fragment's poses with the learned potential PET-MAD (114 atoms): 1,086 s on 16 vCPUs (AMD EPYC).", "relaxations with a learned potential, and not DFT (114 atoms): 28 s on one shared H100.", "rev-vdW-DF2 relaxation of a slab, 6 runs (108 to 114 atoms): 56 to 1,215 s each on 16 vCPUs (AMD EPYC, Intel Xeon).", "rev-vdW-DF2 single point on a slab, with a search for lower electronic states, 3 runs (108 to 114 atoms): 31 to 1,487 s each on 16 vCPUs (AMD EPYC, Intel Xeon).", "r²SCAN+rVV10 single point on a slab, with a search for lower electronic states, 2 runs (108 to 114 atoms): 227 to 694 s each on 16 vCPUs (AMD EPYC, Intel Xeon).", "optB88-vdW single point on a slab, with a search for lower electronic states, 2 runs (108 to 114 atoms): 95 to 256 s each on 16 vCPUs (Intel Xeon).", "RPBE single point on a slab, with a search for lower electronic states, 2 runs (108 to 114 atoms): 85 to 122 s each on 16 vCPUs (AMD EPYC, Intel Xeon).", "rev-vdW-DF2 force constants of an adsorbate by finite differences in the DFT code (114 atoms): 797 s on 16 vCPUs (AMD EPYC)."]}